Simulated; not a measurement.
{"formula": "Ru7B3", "space_group": "P6_3mc", "property": "shifts of the vibrations at Γ with pressure", "method": {"name": "harmonic modes at Γ, from force constants by perturbation theory in r²SCAN, in cells with 2% less and more volume, with the shape and atoms relaxed", "program": "The DFT code, with our own scripts for the modes and their slopes", "known_error": "In our only test on a metal, Sb, the slope was nearly twice the measured one, while in 14 insulators without moments, half of 62 measured slopes, all under 10 cm⁻¹ per GPa, were met within 0.4."}, "notes": ["A Grüneisen parameter is −d ln ν/d ln V, and a slope is that times the frequency over the bulk modulus, both at zero pressure and 0 K.", "In our tests, two codes' Grüneisen parameters differed by up to 0.15 for lines above 170 cm⁻¹, and mostly by up to 0.4 for those from 90 to 150, and none under 90 was compared. For a line near 90 cm⁻¹ that pressure softens fast, they were −5.9 and −4.4.", "In our tests on 20 non-magnetic metals in r²SCAN, 1.5 times the k-points along each axis changed the highest line's Grüneisen parameter by 3% or less in 18, and by 10 and 14% in the other two.", "The k-points can move a metal's low modes far: in our tests a denser mesh raised one by half in one metal, and made a large imaginary one real in another."], "caution": "Some of these results are doubtful; see the notes after them.", "values": {"highest_mode_slope_cm-1_per_GPa": 2.8, "highest_mode_gruneisen_parameter": 1.36, "least_gruneisen_parameter_of_modes_from_50_cm-1": 1.2, "modes": [{"frequency_cm-1": 108, "symmetry": "E1", "allowed_in": "Raman and infrared", "gruneisen_parameter": 2.3, "slope_cm-1_per_GPa": 0.8, "kinetic_energy_and_motion": "Ru 96%"}, {"frequency_cm-1": 109, "symmetry": "E2", "allowed_in": "Raman", "gruneisen_parameter": 3.1, "slope_cm-1_per_GPa": 1.1, "kinetic_energy_and_motion": "Ru 96%"}, {"frequency_cm-1": 119, "symmetry": "A2", "allowed_in": "neither Raman nor infrared", "gruneisen_parameter": 2.3, "slope_cm-1_per_GPa": 0.9, "kinetic_energy_and_motion": "Ru 95%"}, {"frequency_cm-1": 126, "symmetry": "B1", "allowed_in": "neither Raman nor infrared", "gruneisen_parameter": 2.8, "slope_cm-1_per_GPa": 1.1, "kinetic_energy_and_motion": "Ru 97%"}, {"frequency_cm-1": 128, "symmetry": "E2", "allowed_in": "Raman", "gruneisen_parameter": 1.9, "slope_cm-1_per_GPa": 0.8, "kinetic_energy_and_motion": "Ru 98%"}, {"frequency_cm-1": 133, "symmetry": "A1", "allowed_in": "Raman and infrared", "gruneisen_parameter": 1.7, "slope_cm-1_per_GPa": 0.7, "kinetic_energy_and_motion": "Ru 100%"}, {"frequency_cm-1": 134, "symmetry": "B2", "allowed_in": "neither Raman nor infrared", "gruneisen_parameter": 2.0, "slope_cm-1_per_GPa": 0.9, "kinetic_energy_and_motion": "Ru 96%"}, {"frequency_cm-1": 145, "symmetry": "E1", "allowed_in": "Raman and infrared", "gruneisen_parameter": 2.3, "slope_cm-1_per_GPa": 1.1, "kinetic_energy_and_motion": "Ru 98%"}, {"frequency_cm-1": 151, "symmetry": "E2", "allowed_in": "Raman", "gruneisen_parameter": 1.2, "slope_cm-1_per_GPa": 0.6, "kinetic_energy_and_motion": "Ru 97%"}, {"frequency_cm-1": 156, "symmetry": "E2", "allowed_in": "Raman", "gruneisen_parameter": 2.1, "slope_cm-1_per_GPa": 1.1, "kinetic_energy_and_motion": "Ru 98%"}, {"frequency_cm-1": 159, "symmetry": "A2", "allowed_in": "neither Raman nor infrared", "gruneisen_parameter": 2.0, "slope_cm-1_per_GPa": 1.0, "kinetic_energy_and_motion": "Ru 95%"}, {"frequency_cm-1": 178, "symmetry": "A1", "allowed_in": "Raman and infrared", "gruneisen_parameter": 2.47, "slope_cm-1_per_GPa": 1.4, "kinetic_energy_and_motion": "Ru 97%"}, {"frequency_cm-1": 183, "symmetry": "B1", "allowed_in": "neither Raman nor infrared", "gruneisen_parameter": 1.77, "slope_cm-1_per_GPa": 1.0, "kinetic_energy_and_motion": "Ru 99%"}, {"frequency_cm-1": 183, "symmetry": "E2", "allowed_in": "Raman", "gruneisen_parameter": 2.04, "slope_cm-1_per_GPa": 1.2, "kinetic_energy_and_motion": "Ru 98%"}, {"frequency_cm-1": 187, "symmetry": "A1", "allowed_in": "Raman and infrared", "gruneisen_parameter": 1.99, "slope_cm-1_per_GPa": 1.2, "kinetic_energy_and_motion": "Ru 99%"}, {"frequency_cm-1": 187, "symmetry": "E1", "allowed_in": "Raman and infrared", "gruneisen_parameter": 2.2, "slope_cm-1_per_GPa": 1.3, "kinetic_energy_and_motion": "Ru 97%"}, {"frequency_cm-1": 191, "symmetry": "E1", "allowed_in": "Raman and infrared", "gruneisen_parameter": 1.98, "slope_cm-1_per_GPa": 1.2, "kinetic_energy_and_motion": "Ru 99%"}, {"frequency_cm-1": 198, "symmetry": "B1", "allowed_in": "neither Raman nor infrared", "gruneisen_parameter": 1.73, "slope_cm-1_per_GPa": 1.1, "kinetic_energy_and_motion": "Ru 99%"}, {"frequency_cm-1": 202, "symmetry": "B1", "allowed_in": "neither Raman nor infrared", "gruneisen_parameter": 2.45, "slope_cm-1_per_GPa": 1.6, "kinetic_energy_and_motion": "Ru 99%"}, {"frequency_cm-1": 206, "symmetry": "B2", "allowed_in": "neither Raman nor infrared", "gruneisen_parameter": 1.41, "slope_cm-1_per_GPa": 0.9, "kinetic_energy_and_motion": "Ru 95%"}, {"frequency_cm-1": 208, "symmetry": "A1", "allowed_in": "Raman and infrared", "gruneisen_parameter": 1.83, "slope_cm-1_per_GPa": 1.2, "kinetic_energy_and_motion": "Ru 100%"}, {"frequency_cm-1": 210, "symmetry": "E2", "allowed_in": "Raman", "gruneisen_parameter": 1.55, "slope_cm-1_per_GPa": 1.0, "kinetic_energy_and_motion": "Ru 99%"}, {"frequency_cm-1": 215, "symmetry": "E1", "allowed_in": "Raman and infrared", "gruneisen_parameter": 2.02, "slope_cm-1_per_GPa": 1.4, "kinetic_energy_and_motion": "Ru 100%"}, {"frequency_cm-1": 228, "symmetry": "E2", "allowed_in": "Raman", "gruneisen_parameter": 1.57, "slope_cm-1_per_GPa": 1.1, "kinetic_energy_and_motion": "Ru 99%"}, {"frequency_cm-1": 238, "symmetry": "E1", "allowed_in": "Raman and infrared", "gruneisen_parameter": 2.02, "slope_cm-1_per_GPa": 1.5, "kinetic_energy_and_motion": "Ru 97%"}, {"frequency_cm-1": 271, "symmetry": "B1", "allowed_in": "neither Raman nor infrared", "gruneisen_parameter": 2.2, "slope_cm-1_per_GPa": 1.9, "kinetic_energy_and_motion": "Ru 99%"}, {"frequency_cm-1": 428, "symmetry": "A2", "allowed_in": "neither Raman nor infrared", "gruneisen_parameter": 1.8, "slope_cm-1_per_GPa": 2.5, "kinetic_energy_and_motion": "B 90%; stretches Ru–B"}, {"frequency_cm-1": 443, "symmetry": "E1", "allowed_in": "Raman and infrared", "gruneisen_parameter": 1.91, "slope_cm-1_per_GPa": 2.7, "kinetic_energy_and_motion": "B 91%; stretches Ru–B"}, {"frequency_cm-1": 445, "symmetry": "B2", "allowed_in": "neither Raman nor infrared", "gruneisen_parameter": 1.81, "slope_cm-1_per_GPa": 2.6, "kinetic_energy_and_motion": "B 92%; stretches Ru–B"}, {"frequency_cm-1": 457, "symmetry": "E2", "allowed_in": "Raman", "gruneisen_parameter": 1.87, "slope_cm-1_per_GPa": 2.7, "kinetic_energy_and_motion": "B 93%; stretches Ru–B"}, {"frequency_cm-1": 472, "symmetry": "E1", "allowed_in": "Raman and infrared", "gruneisen_parameter": 1.75, "slope_cm-1_per_GPa": 2.6, "kinetic_energy_and_motion": "B 95%; stretches Ru–B"}, {"frequency_cm-1": 485, "symmetry": "A1", "allowed_in": "Raman and infrared", "gruneisen_parameter": 1.69, "slope_cm-1_per_GPa": 2.6, "kinetic_energy_and_motion": "B 93%; stretches Ru–B"}, {"frequency_cm-1": 498, "symmetry": "E2", "allowed_in": "Raman", "gruneisen_parameter": 1.6, "slope_cm-1_per_GPa": 2.5, "kinetic_energy_and_motion": "B 96%; stretches Ru–B"}, {"frequency_cm-1": 511, "symmetry": "B1", "allowed_in": "neither Raman nor infrared", "gruneisen_parameter": 1.61, "slope_cm-1_per_GPa": 2.6, "kinetic_energy_and_motion": "B 97%; stretches Ru–B"}, {"frequency_cm-1": 598, "symmetry": "E2", "allowed_in": "Raman", "gruneisen_parameter": 1.54, "slope_cm-1_per_GPa": 3.0, "kinetic_energy_and_motion": "B 96%; stretches Ru–B"}, {"frequency_cm-1": 609, "symmetry": "E1", "allowed_in": "Raman and infrared", "gruneisen_parameter": 1.48, "slope_cm-1_per_GPa": 2.9, "kinetic_energy_and_motion": "B 97%; stretches Ru–B"}, {"frequency_cm-1": 639, "symmetry": "B1", "allowed_in": "neither Raman nor infrared", "gruneisen_parameter": 1.38, "slope_cm-1_per_GPa": 2.8, "kinetic_energy_and_motion": "B 96%; stretches Ru–B"}, {"frequency_cm-1": 650, "symmetry": "A1", "allowed_in": "Raman and infrared", "gruneisen_parameter": 1.36, "slope_cm-1_per_GPa": 2.8, "kinetic_energy_and_motion": "B 99%; stretches Ru–B"}], "bulk_modulus_GPa": 312, "percent_change_of_axes_for_1_percent_of_volume": {"a": 0.33, "c": 0.33}}, "structure": {"cell": {"a": 7.46, "c": 4.703}, "sites": [["Ru", "2b", "1/3", "2/3", 0], ["Ru", "6c", 0.1214, 0.8786, 0.1712], ["Ru", "6c", 0.457, 0.543, 0.4977], ["B", "6c", 0.1897, 0.8103, 0.7607]], "relaxed_in": "r²SCAN", "starting_structure": "a measured one from the Crystallography Open Database"}, "ground_state": {"method": "r²SCAN", "program": "dft", "energy_above_hull_meV_per_atom": 72, "magnetic_order": "none"}, "notes_on_the_results": {"notes": ["If it's really a metal, free electrons largely hide the infrared lines.", "A separate calculation of its harmonic spectrum, by frozen waves, found no imaginary mode at its own wavevectors."]}, "run_times": {"this_property": ["r²SCAN relaxation in a fixed cell, 5 runs (20 atoms, 539 k-points): from 22 s (3 steps) to 40 s (4 steps) on 16 vCPUs (AMD EPYC), summing to 2.4 min.", "r²SCAN DFPT Γ-point phonons with their ground state, 3 runs (20 atoms, 539 k-points): 62 to 76 min each on 16 vCPUs (AMD EPYC), summing to 3.4 h.", "Together these used 55 vCPU-hours."]}}